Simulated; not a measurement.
{"formula": "RbK5H6", "space_group": "C2/m", "property": "electric field gradients and quadrupole couplings", "method": {"name": "r²SCAN", "program": "dft", "known_error": "In our tests on 74 crystals, 83 quadrupole couplings of various elements lay typically 10% from the measured ones, and within 25% four times in five, though small ones can be far off."}, "notes": ["The gradients are for atoms at rest. Vzz is the tensor's principal value of largest size. A coupling is the size of eQVzz/h, for the isotope's tabulated quadrupole moment Q (Stone, IAEA, INDC(NDS)-0833, 2021). A site's number counts its element's sites in the structure's order.", "Our tests had no ²H.", "The remaining notes are on the crystal's structure and ground state.", "The gap in r²SCAN is typically 20 to 30% too narrow, by our tests."], "caution": "Some of these results are doubtful; see the notes after them.", "values": {"sites": {"Rb": {"Vzz_1e21_V_per_m2": 0.25, "asymmetry": 0.91, "isotope": "87Rb", "quadrupole_coupling_size_MHz": 0.809, "highest_NQR_line_MHz": 0.458}, "K1": {"Vzz_1e21_V_per_m2": 0.74, "asymmetry": 0.94, "Vzz_axis": "at 89° to the line to its nearest atom, an H", "isotope": "39K", "quadrupole_coupling_size_MHz": 1.07, "highest_NQR_line_MHz": 0.612}, "K2": {"Vzz_1e21_V_per_m2": -0.36, "asymmetry": 0.25, "Vzz_axis": "at 49° to the line to its nearest atom, an H", "isotope": "39K", "quadrupole_coupling_size_MHz": 0.521, "highest_NQR_line_MHz": 0.263}, "K3": {"Vzz_1e21_V_per_m2": 0.45, "asymmetry": 0.34, "Vzz_axis": "at 75° to the line to its nearest atom, an H", "isotope": "39K", "quadrupole_coupling_size_MHz": 0.657, "highest_NQR_line_MHz": 0.334}, "H1": {"Vzz_1e21_V_per_m2": 0.015, "asymmetry": 0.02, "isotope": "2H", "quadrupole_coupling_size_MHz": 0.001, "highest_NQR_line_MHz": 0.0008}, "H2": {"Vzz_1e21_V_per_m2": 0.015, "asymmetry": 0.05, "isotope": "2H", "quadrupole_coupling_size_MHz": 0.001, "highest_NQR_line_MHz": 0.0008}}}, "structure": {"cell": {"a": 7.004, "b": 12.133, "c": 7, "beta": 109.48}, "sites": [["Rb", "2a", 0, 0, 0], ["K", "2d", 0, 0.5, 0.5], ["K", "4g", 0, 0.3334, 0], ["K", "4h", 0, 0.1676, 0.5], ["H", "4i", 0.2569, 0, 0.7437], ["H", "8j", 0.2442, 0.3288, 0.747]], "relaxed_in": "r²SCAN", "starting_structure": "a calculated one from the Alexandria database"}, "ground_state": {"method": "r²SCAN", "program": "dft", "energy_above_hull_meV_per_atom": 3, "magnetic_order": "none"}, "notes_on_the_results": {"notes": ["Where the asymmetry is near 1, Vzz's sign and axis say little."]}, "run_times": {"this_property": ["r²SCAN single point with electric field gradients (12 atoms, 135 k-points): 22 s on 4 vCPUs (Intel Xeon)."]}}